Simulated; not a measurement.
{"formula": "Cu3(CO3)2(OH)2", "space_group": "P2_1/c", "property": "electric field gradients and quadrupole couplings", "method": {"name": "r²SCAN+U (U = 3 eV on Cu)", "program": "dft", "known_error": "In our tests on 74 crystals, none a known magnet or with a U, 83 quadrupole couplings lay typically 10% from the measured ones, but small ones can be far off, and in four salts with nearly degenerate d orbitals Fe's Mössbauer splittings were mostly 1.6 to 3 times too large."}, "notes": ["The gradients are for atoms at rest. Vzz is the tensor's principal value of largest size. A coupling is the size of eQVzz/h, for the isotope's tabulated quadrupole moment Q (Stone, IAEA, INDC(NDS)-0833, 2021). A site's number counts its element's sites in the structure's order.", "The gradients are those of the magnetic state, whose order, uneven filling of the orbitals or slight distortion can give a site a gradient or an asymmetry that the structure's symmetry forbids. Where it makes a site's atoms differ, the largest is given. An NQR line leaves out the hyperfine field of that order, which would split it.", "Our tests had no ²H. Where water or a CH₃, NH₃ or NH₄ group turns, a measured coupling is an average, and can be far smaller.", "The remaining notes are on the crystal's structure and ground state.", "In our tests on ten oxides and oxychlorides of divalent Cu, the gap in r²SCAN with a U missed measured ones by 0.4 eV on average, and was from 1.0 too narrow to 0.4 too wide.", "r²SCAN+U can choose the wrong magnetic order, or give one to a crystal that really has none."], "caution": "The crystal's structure or ground state is in some doubt; see the notes after the results.", "structure": {"cell": {"a": 5, "b": 5.865, "c": 10.371, "beta": 92.38}, "sites": [["Cu", "2a", 0, 0, 0], ["Cu", "4e", 0.2522, 0.0016, 0.5833], ["H", "4e", 0.1817, 0.7003, 0.8711], ["C", "4e", 0.3303, 0.1975, 0.8181], ["O", "4e", 0.0725, 0.6883, 0.9464], ["O", "4e", 0.1053, 0.0952, 0.8311], ["O", "4e", 0.4326, 0.203, 0.7073], ["O", "4e", 0.4491, 0.2086, 0.4168]], "relaxed_in": "r²SCAN+U (U = 3 eV on Cu)", "starting_structure": "a measured one from the Crystallography Open Database"}, "values": {"sites": {"Cu1": {"Vzz_1e21_V_per_m2": -8.07, "asymmetry": 0.15, "Vzz_axis": "at 85° to its shortest bond (to O)", "isotope": "63Cu", "quadrupole_coupling_size_MHz": 42.9, "highest_NQR_line_MHz": 21.5}, "Cu2": {"Vzz_1e21_V_per_m2": -13.4, "asymmetry": 0.13, "isotope": "63Cu", "quadrupole_coupling_size_MHz": 71.3, "highest_NQR_line_MHz": 35.7}, "H": {"Vzz_1e21_V_per_m2": 3.81, "asymmetry": 0.02, "isotope": "2H", "quadrupole_coupling_size_MHz": 0.263, "highest_NQR_line_MHz": 0.199}, "C": {"Vzz_1e21_V_per_m2": 2.7, "asymmetry": 0.13}, "O1": {"Vzz_1e21_V_per_m2": 8.52, "asymmetry": 0.18, "isotope": "17O", "quadrupole_coupling_size_MHz": 5.27, "highest_NQR_line_MHz": 1.57}, "O2": {"Vzz_1e21_V_per_m2": 12.0, "asymmetry": 0.47, "isotope": "17O", "quadrupole_coupling_size_MHz": 7.45, "highest_NQR_line_MHz": 2.15}, "O3": {"Vzz_1e21_V_per_m2": 11.4, "asymmetry": 0.32, "isotope": "17O", "quadrupole_coupling_size_MHz": 7.03, "highest_NQR_line_MHz": 2.07}, "O4": {"Vzz_1e21_V_per_m2": 12.5, "asymmetry": 0.34, "isotope": "17O", "quadrupole_coupling_size_MHz": 7.71, "highest_NQR_line_MHz": 2.26}}}, "ground_state": {"method": "r²SCAN+U", "program": "dft", "energy_above_hull_meV_per_atom": 0, "magnetic_order": "antiferromagnetic", "kind_of_order_is_decided_in_this_method": false}, "notes_on_the_results": {"notes": ["By Löwdin's projections, Cu1's d orbitals hold 9.27 electrons, and dxy + dx²−y² − (dxz + dyz)/2 − dz² is −0.63, with z along the axis of Vzz; Cu2's d orbitals hold 9.26 electrons, and dxy + dx²−y² − (dxz + dyz)/2 − dz² is −0.66, with z along the axis of Vzz. These counts move charge from anions to cations, so they compare only between sites with like neighbours, and to about 0.03 electron. A positive imbalance makes Vzz more positive, but uneven p orbitals, which aren't counted, often outweigh it.", "The remaining notes are on the crystal's structure and ground state.", "The magnetic order is undecided, since the lowest states are too close to rank with confidence.", "The electrons with a U may settle in several states, and this is the lowest that a search found in this cell."]}, "run_times": {"this_property": ["r²SCAN+U single point with electric field gradients (30 atoms, 128 k-points, spin-polarised): 1.7 min on 16 vCPUs (AMD EPYC).", "r²SCAN+U single point (30 atoms, 128 k-points, spin-polarised): 1.9 min on 16 vCPUs (AMD EPYC).", "Together these used 57 vCPU-minutes."]}}